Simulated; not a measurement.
{"title": "HF breaking the Si–Ge dimer bond of (*Ge)₂(*GeH)SiF, with H₂O as the proton's relay, on Si₀.₅Ge₀.₅(100)-(2×1), with one H on each dimer atom, at site 4", "sort": "cleavage of a dimer bond", "process": "chemical etching, by neutral molecules or atoms in a vacuum, with no ions, light or solvent", "equation": "(*Ge)₂(*GeH)SiF + HF(g) + H₂O(g) → (*Ge)₂SiF₂ + *GeH₂ + H₂O(g)", "notation": "A star marks an atom that is bound to the rest of the solid, a dot a dangling bond, and (g) one molecule or atom in the gas.", "surface": "Si₀.₅Ge₀.₅(100)-(2×1), with one H on each dimer atom. On the reacting Si atom, F took the place of H.", "molecules": ["HF, hydrogen fluoride", "H₂O, water"], "series": [{"series": "A molecule breaks one of a surface atom's bonds (the etchant: HF; the surface: Si₀.₅Ge₀.₅(100)-(2×1), with one H on each dimer atom; the site: 4; the bond: to *GeH (a dimer bond); the atom's end groups: F; the atom's bonds to the solid: 3)", "what_changes": "the proton's relay", "here": "H₂O"}, {"series": "A molecule breaks one of a surface atom's bonds (the etchant: HF; the proton's relay: H₂O; the surface: Si₀.₅Ge₀.₅(100)-(2×1), with one H on each dimer atom; the site: 4; the atom's end groups: F; the atom's bonds to the solid: 3; the kind of bond: one to the solid)", "what_changes": "the bond", "here": "to *GeH (a dimer bond)"}, {"series": "A molecule breaks one of a surface atom's bonds (the etchant: HF; the proton's relay: H₂O; the atom's end groups: F; the atom's bonds to the solid: 3; the kind of bond: one to the solid)", "what_changes": "the surface and its site, and where an atom has unlike bonds the one that breaks", "here": "Si₀.₅Ge₀.₅(100)-(2×1), with one H on each dimer atom; site 4; (*Ge)₂(*GeH)SiF; bond to *GeH (a dimer bond)"}, {"series": "A molecule breaks one of a surface atom's bonds (the etchant: HF; the proton's relay: H₂O; the surface: Si₀.₅Ge₀.₅(100)-(2×1), with one H on each dimer atom; the site: 4; the atom's end groups at first: F; the kind of bond: one to the solid; the earlier steps' gas: HF)", "what_changes": "the number of earlier steps on that atom, and where an atom has unlike bonds the one that breaks", "here": "0, (*Ge)₂(*GeH)SiF, bond to *GeH (a dimer bond)"}], "method": {"slab": "The slab was cut from the bulk crystal, with 7 atomic layers and an H-capped back. The lowest 2 layers and their H are held. For this record DFT relaxed all but the 32 held atoms of the slab's 80 (Ge₂₈Si₂₈H₂₃F), in a periodic cell of 11.07 by 11.07 Å at 90° (1.22 nm²) that is 25 Å high.", "dft": "Plane-wave PAW DFT, with a cutoff of 570 eV (around which the plane waves fade out), a 2×2 mesh of k-points shifted from Γ by 0.5 and 0.5 of a step, Gaussian smearing of 0.01 eV and a dipole correction. Each gas is one molecule in a box, at the same cutoff. Structures were converged on r²SCAN+rVV10's own forces, to 0.03 eV/Å unless a doubt says otherwise, by our optimiser, in which a learned potential only chooses the next point. Each energy is then a single point with a search for lower electronic states, magnetic ones included. The values in HSE06-D3(BJ), rev-vdW-DF2, RPBE and ωB97M-V are such single points on r²SCAN+rVV10's structures, and not those methods' own minima or saddles. RPBE has no dispersion term, so can put a state that dispersion binds, as it does a large adsorbed molecule, far too high.", "search": "Paths were searched with the potential PET-MAD (PET-MAD-S 1.6, learned from r²SCAN without spin), with D3(BJ) added. From 1 choice of reacting atoms it relaxed 179 poses with the bonds half made, tried to climb from 27 of them to saddles, and drove the bonds from 42 other starts, and found 3 paths, repeats included. 4 of the lowest paths were then tried in DFT. The record gives one that runs downhill from the gas if there is one, and otherwise the lowest, preferring those without side reactions. Each saddle has a negative curvature in DFT, and was followed down on both sides. A lower path, or another reaction altogether, may exist. Any barrier between the gas and the path's start wasn't searched for in DFT. Beside those counts, a second search from 40 new starts, with another learned potential, offered DFT two further paths. The lowest product was also sought by a second search, from new starts.", "zero_point_terms": "They are harmonic, from the vibrations of 13 atoms at and around the reacting bonds, with all the others held.", "warnings": "The optimiser's points go through the program's interface for dynamics, which can warn of a trajectory's energy whenever the search jumps to an unrelated structure. A real change of electronic state at a given structure shows against its single point, and is then listed as a doubt."}, "known_errors": ["Where 17 saddles from the same search were set against experiments, mostly for small molecules on silicon and metals, r²SCAN+rVV10's energy from the gas was off by 0.38 eV on average (70% of their mean size), and too low in 16. Against seven measured activation energies of eliminations from silanes, halodisilanes and germanes in the gas, r²SCAN+rVV10 with zero-point terms was off by 0.18 eV on average (8%), and missed our mark on the changes between like reactions (0.28 eV off, or about 100% of their mean size). On those molecules ωB97M-V (7%) and CCSD(T) (5%) met our marks. The highest step of one atom's removal didn't predict the measured activation energies of eight whole etches of Si and SiO₂, and missed our mark. Three of those, all by halogens or their atoms, had a stage for which no path to a stable product was found, and the other five were off by 0.8 eV on average (about 80%).", "In a random 44 steps with a whole barrier, a harder search from another seed moved that by a mean 0.04 eV (3%), and lowered no highest saddle by over 0.05 eV, but in two it found only a barrier 0.3 or 0.5 eV (5 or 48%) higher. Of eight with a partial or stray path, it lowered one by 1.05 eV (75% of those barriers' mean). Of 11 with no barrier, it gave a saddle in one. ", "Energies are electronic ones, extrapolated to no smearing, with no zero-point, thermal or entropy terms and no spin–orbit coupling. They hold for this slab and coverage, and the slab's size wasn't varied for this case."], "doubts": ["The alloy is one random arrangement, with each layer half Ge and every dimer Si–Ge, whereas Ge gathers at a real face.", "Some of these results are doubtful; see the notes after them."], "reacting_bonds": {"mechanism_searched": "The reacting Si atom gains F, and the Ge atom from which it parts gains H. The proton goes by way of H₂O, which takes it and gives up one of its own.", "site_and_mechanism": "by a relay", "bonds_to_form": ["Si53–F81", "O83–H82", "Ge50–H84"], "bonds_to_break": ["F81–H82", "O83–H84", "Si53–Ge50"]}, "outcome": "One saddle was found on the path.", "values": [{"quantity": "barrier, for a later part of the step", "definition": "The energy of the saddle less that of the adsorbed complex. The path itself starts 0.72 eV above the latter, and no barrier between those two was calculated.", "eV": {"r²SCAN+rVV10": 0.83, "HSE06-D3(BJ)": 0.95, "rev-vdW-DF2": 0.85, "RPBE": 1.18, "ωB97M-V": 0.95}, "agreement": "The slab's 4 methods with dispersion span 0.12 eV, or 14% of r²SCAN+rVV10's value.", "zero_point_term_to_add_eV": {"r²SCAN+rVV10": -0.04}}, {"quantity": "saddle's energy from the gas, for a later part of the step", "definition": "The energy of the saddle less that of the reactants apart. It's negative where the saddle lies below the gas's level.", "eV": {"r²SCAN+rVV10": -0.06, "HSE06-D3(BJ)": 0.16, "rev-vdW-DF2": 0.06, "RPBE": 0.91, "ωB97M-V": 0.11}, "agreement": "The slab's 4 methods with dispersion disagree on the sign, and span 0.22 eV. RPBE, without dispersion, has the opposite sign to r²SCAN+rVV10.", "zero_point_term_to_add_eV": {"r²SCAN+rVV10": 0.13}}, {"quantity": "reverse barrier, for a part of the step", "definition": "The energy of the saddle less that of the path's end.", "eV": {"r²SCAN+rVV10": 1.64, "HSE06-D3(BJ)": 1.63, "rev-vdW-DF2": 1.53, "RPBE": 1.73, "ωB97M-V": 1.84}, "agreement": "The slab's 4 methods with dispersion span 0.31 eV, or 19% of r²SCAN+rVV10's value.", "zero_point_term_to_add_eV": {"r²SCAN+rVV10": 0.05}}, {"quantity": "adsorption energy", "definition": "The energy of the adsorbed complex less that of the reactants apart. It's negative where the gas binds, before it reacts. Only places near the reacting sites were searched.", "eV": {"r²SCAN+rVV10": -0.9, "HSE06-D3(BJ)": -0.79, "rev-vdW-DF2": -0.8, "RPBE": -0.27, "ωB97M-V": -0.84}, "agreement": "The slab's 4 methods with dispersion agree on the sign, and span 0.11 eV, or 12% of r²SCAN+rVV10's value. RPBE, without dispersion, has the same sign as r²SCAN+rVV10.", "zero_point_term_to_add_eV": {"r²SCAN+rVV10": 0.17}}, {"quantity": "reaction energy", "definition": "The energy of the products apart less that of the reactants apart. It's negative where the step releases energy. The surface after was relaxed from this path's end, and may not be in its lowest form.", "eV": {"r²SCAN+rVV10": -1.48, "HSE06-D3(BJ)": -1.28, "rev-vdW-DF2": -1.29, "RPBE": -0.87, "ωB97M-V": -1.52}, "agreement": "The slab's 4 methods with dispersion agree on the sign, and span 0.24 eV, or 16% of r²SCAN+rVV10's value. RPBE, without dispersion, has the same sign as r²SCAN+rVV10.", "zero_point_term_to_add_eV": {"r²SCAN+rVV10": 0.03}}, {"quantity": "reaction energy before anything leaves", "definition": "The energy of the path's end less that of the reactants apart.", "eV": {"r²SCAN+rVV10": -1.7, "HSE06-D3(BJ)": -1.47, "rev-vdW-DF2": -1.47, "RPBE": -0.82, "ωB97M-V": -1.73}, "agreement": "The slab's 4 methods with dispersion agree on the sign, and span 0.26 eV, or 15% of r²SCAN+rVV10's value. RPBE, without dispersion, has the same sign as r²SCAN+rVV10.", "zero_point_term_to_add_eV": {"r²SCAN+rVV10": 0.08}}, {"quantity": "desorption energy of what leaves", "definition": "The energy of the products apart less that of the path's end. It includes the surface's relaxation afterwards, and no barrier to it was searched for.", "eV": {"r²SCAN+rVV10": 0.22, "HSE06-D3(BJ)": 0.19, "rev-vdW-DF2": 0.18, "RPBE": -0.05, "ωB97M-V": 0.22}, "agreement": "The slab's 4 methods with dispersion agree on the sign, and span 0.04 eV, or 18% of r²SCAN+rVV10's value. RPBE, without dispersion, has the opposite sign to r²SCAN+rVV10.", "zero_point_term_to_add_eV": {"r²SCAN+rVV10": -0.06}}], "notes": ["A separate search over sites and conformers found no product of this equation alone that lies more than 0.05 eV below this path's.", "No rate is given, since the barrier or the vibrations that were calculated don't support one."], "states": {"about": "All of these are r²SCAN+rVV10's, unless a key names another method. An atom's number is its place in the cell, and a bonded neighbour is any atom within about 1.3 times the sum of the covalent radii, which at a saddle can be a mere contact. Energies count from the surface before the step, with any arriving gas far away. An imaginary wavenumber is from DFT's curvature along a direction that the optimiser's model gave, so its size is a lower limit. Stiff vibrations are the harmonic ones above 1300 cm⁻¹, of the atoms around the reacting bonds alone. Bader's charges are left out where their basins were doubtful, and on a slab with covalent bonds between like atoms, where their signs can mislead. Löwdin's are on another scale, and are too positive by the electrons that their orbitals miss, as their mean shows. A slab's gap and edges are those of the whole thin slab at its k-points, surface states and underside included, so they aren't the material's own. Those points omit Γ, so they can overstate even the slab's gap, and serve only to compare states. Where a molecule has no bound empty level, its LUMO is a state of its box. The dipole is the whole cell's, and is positive where its positive end is on top.", "in_order": [{"state": "the surface before the step", "is": "a minimum", "lengths_Å": {"Si53–Ge50": 2.45}, "stiff_vibrations_per_cm": [2067], "bonded_neighbours_Å": {"Ge50": "H74 1.54, Si47 2.40, Si42 2.40, Si53 2.45", "Si53": "F80 1.61, Ge46 2.38, Ge45 2.39, Ge50 2.45"}, "loewdin_charges_e": {"Ge50": -0.01, "Si53": 0.76, "mean of all atoms": 0.03}, "gap_eV": {"r²SCAN+rVV10": 1.64, "HSE06-D3(BJ)": 2.03}, "band_edges_from_the_vacuum_eV": {"r²SCAN+rVV10": {"highest_filled": -5.22, "lowest_empty": -3.59}, "HSE06-D3(BJ)": {"highest_filled": -5.45, "lowest_empty": -3.41}}, "dipole_e_Å": -0.1}, {"state": "the first arriving gas", "is": "a molecule of HF", "lengths_Å": {"F81–H82": 0.92}, "stiff_vibrations_per_cm": [4095], "bonded_neighbours_Å": {"F81": "H82 0.92", "H82": "F81 0.92"}, "loewdin_charges_e": {"F81": -0.46, "H82": 0.53, "mean of all atoms": 0.04}, "homo_lumo_gap_eV": {"r²SCAN+rVV10": 9.73, "HSE06-D3(BJ)": 10.74}}, {"state": "the second arriving gas", "is": "a molecule of H₂O", "lengths_Å": {"O83–H84": 0.96}, "stiff_vibrations_per_cm": [1643, 3811, 3912], "bonded_neighbours_Å": {"O83": "H84 0.96, H85 0.96", "H84": "O83 0.96"}, "loewdin_charges_e": {"O83": -0.73, "H84": 0.43, "mean of all atoms": 0.04}, "homo_lumo_gap_eV": {"r²SCAN+rVV10": 7.22, "HSE06-D3(BJ)": 7.97}}, {"state": "the adsorbed complex", "is": "a minimum off the path, the lowest that was found with the gas whole, which may lie at another site", "energy_eV": -0.9, "lengths_Å": {"O83–H82": 1.54, "F81–H82": 0.97, "O83–H84": 0.97, "H84–F80": 1.86, "F81–Si48": 3.04}, "stiff_vibrations_per_cm": [1645, 2055, 3102, 3704, 3846], "bonded_neighbours_Å": {"Si48": "Si35 2.36, Si55 2.36, Si40 2.40, Ge56 2.40", "F80": "Si53 1.64", "F81": "H82 0.97", "H82": "F81 0.97", "O83": "H85 0.96, H84 0.97", "H84": "O83 0.97"}, "loewdin_charges_e": {"Si48": 0.08, "F80": -0.48, "F81": -0.5, "H82": 0.46, "O83": -0.66, "H84": 0.43, "mean of all atoms": 0.03}, "gap_eV": {"r²SCAN+rVV10": 1.63, "HSE06-D3(BJ)": 2.03}, "dipole_e_Å": 0.16}, {"state": "the path's start", "is": "a minimum", "energy_eV": -0.17, "lengths_Å": {"Si53–F81": 1.69, "O83–H82": 1.01, "Ge50–H84": 2.33, "F81–H82": 1.52, "O83–H84": 1.06, "Si53–Ge50": 2.87}}, {"state": "the saddle", "is": "a saddle", "energy_eV": -0.06, "lengths_Å": {"Si53–F81": 1.67, "O83–H82": 1.01, "Ge50–H84": 2.14, "F81–H82": 1.54, "O83–H84": 1.04, "Si53–Ge50": 3.35}, "angles_deg": {"H82–F81–Si53": 130, "Ge50–Si53–F81": 74, "F81–H82–O83": 161, "H84–O83–H82": 100, "O83–H84–Ge50": 145, "Si53–Ge50–H84": 82}, "imaginary_wavenumber_per_cm": 306, "stiff_vibrations_per_cm": [1598, 1627, 1781, 2505, 3004, 3351], "bonded_neighbours_Å": {"Ge50": "H74 1.60, Si47 2.37, Si42 2.40", "Si53": "F80 1.62, F81 1.67, Ge45 2.37, Ge46 2.38", "F81": "Si53 1.67", "H82": "O83 1.01", "O83": "H85 0.99, H82 1.01, H84 1.04", "H84": "O83 1.04"}, "loewdin_charges_e": {"Ge50": -0.36, "Si53": 1.14, "F81": -0.47, "H82": 0.45, "O83": -0.47, "H84": 0.39, "mean of all atoms": 0.03}, "gap_eV": {"r²SCAN+rVV10": 1.66, "HSE06-D3(BJ)": 2.06}, "dipole_e_Å": 0.34}, {"state": "the path's end", "is": "a minimum", "energy_eV": -1.7, "lengths_Å": {"Si53–F81": 1.61, "O83–H82": 0.96, "Ge50–H84": 1.52, "F81–H82": 1.95, "O83–H84": 2.68, "Si53–Ge50": 4.23}, "stiff_vibrations_per_cm": [1638, 2068, 2167, 3774, 3882], "bonded_neighbours_Å": {"Ge50": "H84 1.52, H74 1.54, Si47 2.39, Si42 2.40", "Si53": "F80 1.60, F81 1.61, Ge46 2.36, Ge45 2.38", "F81": "Si53 1.61", "H82": "O83 0.96", "O83": "H85 0.96, H82 0.96", "H84": "Ge50 1.52"}, "loewdin_charges_e": {"Ge50": 0.13, "Si53": 1.24, "F81": -0.47, "H82": 0.41, "O83": -0.73, "H84": -0.01, "mean of all atoms": 0.03}, "gap_eV": {"r²SCAN+rVV10": 1.69, "HSE06-D3(BJ)": 2.09}, "dipole_e_Å": 0.01}, {"state": "the surface after the step", "is": "a minimum", "lengths_Å": {"Si53–F81": 1.6, "Ge50–H84": 1.52, "Si53–Ge50": 4.22}, "stiff_vibrations_per_cm": [2066, 2148], "bonded_neighbours_Å": {"Ge50": "H84 1.52, H74 1.54, Si47 2.39, Si42 2.40", "Si53": "F81 1.60, F80 1.60, Ge46 2.37, Ge45 2.37", "F81": "Si53 1.60", "H84": "Ge50 1.52"}, "loewdin_charges_e": {"Ge50": 0.12, "Si53": 1.26, "F81": -0.47, "H84": 0.0, "mean of all atoms": 0.03}, "gap_eV": {"r²SCAN+rVV10": 1.69, "HSE06-D3(BJ)": 2.1}, "band_edges_from_the_vacuum_eV": {"r²SCAN+rVV10": {"highest_filled": -5.23, "lowest_empty": -3.53}, "HSE06-D3(BJ)": {"highest_filled": -5.45, "lowest_empty": -3.36}}, "dipole_e_Å": -0.11}, {"state": "the leaving gas", "is": "a molecule of H₂O", "lengths_Å": {"O83–H82": 0.96}, "stiff_vibrations_per_cm": [1642, 3810, 3912], "bonded_neighbours_Å": {"H82": "O83 0.96", "O83": "H82 0.96, H85 0.96"}, "loewdin_charges_e": {"H82": 0.43, "O83": -0.73, "mean of all atoms": 0.04}, "homo_lumo_gap_eV": {"r²SCAN+rVV10": 7.22, "HSE06-D3(BJ)": 7.97}}]}, "structures": {"about": "Positions in Å of the reacting groups and the atoms that hold them, with the vacuum along +z. The minima and saddles are r²SCAN+rVV10's. The slab is periodic in its plane, so two bonded atoms may be printed a cell apart.", "the path's start": "Si42 7.01 6.89 13.84; Ge45 9.62 4.21 13.81; Ge46 12.35 7.01 13.97; Si47 9.75 9.64 13.93; Ge50 8.95 7.69 15.04; Si53 10.90 5.60 15.26; H74 8.26 8.23 16.43; F80 12.08 4.53 15.67; F81 10.38 5.64 16.86; H82 8.96 5.82 17.39; O83 8.07 6.23 17.67; H84 8.10 7.15 17.15; H85 7.33 5.71 17.25", "the saddle": "Si42 7.02 6.91 13.84; Ge45 9.62 4.20 13.81; Ge46 12.36 7.01 13.97; Si47 9.73 9.64 13.94; Ge50 8.77 7.86 15.17; Si53 11.08 5.43 15.21; H74 7.86 8.56 16.28; F80 12.23 4.35 15.58; F81 10.57 5.58 16.78; H82 9.14 5.72 17.35; O83 8.26 6.13 17.64; H84 8.28 7.00 17.08; H85 7.52 5.60 17.26", "the path's end": "Si42 6.95 6.87 13.88; Ge45 9.63 4.18 13.86; Ge46 12.42 6.99 13.91; Si47 9.75 9.66 13.91; Ge50 8.18 8.43 15.22; Si53 11.17 5.43 15.17; H74 7.14 9.46 15.69; F80 12.20 4.37 15.79; F81 10.52 6.08 16.49; H82 8.95 5.79 17.62; O83 8.03 5.67 17.85; H84 8.79 7.84 16.48; H85 8.03 4.96 18.50"}, "notes_on_the_results": {"doubts": ["The path's start lies 0.72 eV above the adsorbed complex. No path up to it was converged, so a higher saddle may lie there.", "At the path's start F81–H82 parted already. No saddle was located for that, and one may lie higher.", "Another proposed path, which might be lower, came to nothing in DFT. It reacted in another way first."]}, "run_times": ["r²SCAN+rVV10 relaxation, with the learned potential PET-MAD choosing the steps, 10 runs (80 to 85 atoms): 42 to 353 s each on 16 vCPUs (AMD EPYC, AMD EPYC 9755, Intel Xeon).", "r²SCAN+rVV10 single point, with a search for lower electronic states, 13 runs (80 to 85 atoms): 61 to 356 s each on 16 vCPUs (AMD EPYC, AMD EPYC 9755, Intel Xeon).", "search for the step's paths with the learned potential PET-MAD and D3(BJ) (85 atoms): 3,057 s on 16 vCPUs (AMD EPYC).", "starts for a second search with the learned potential PET-MAD and D3(BJ) (85 atoms): 161 s on 8 vCPUs (Intel Xeon).", "searches for saddles and their ends with a learned potential, and not DFT (85 atoms): 49 s on one shared H100.", "single points on a second search's paths with the learned potential PET-MAD and D3(BJ) (85 atoms): 54 s on 4 vCPUs (Intel Xeon).", "r²SCAN+rVV10 relaxation of a molecule in the DFT code, with the learned potential PET-MAD choosing the steps, 3 runs (2 to 3 atoms): 11 to 24 s each on 8 vCPUs (AMD EPYC, AMD EPYC 9755).", "r²SCAN+rVV10 single point of a molecule in the DFT code, with a search for lower electronic states, 3 runs (2 to 3 atoms): 12 to 24 s each on 8 vCPUs (AMD EPYC, AMD EPYC 9755).", "r²SCAN+rVV10 search for saddles and their ends in the DFT code, with the learned potential PET-MAD choosing the steps (85 atoms): 2,675 s on 16 vCPUs (Intel Xeon).", "search for the lowest product with the learned potential PET-MAD and D3(BJ), 2 runs (82 to 85 atoms): 213 to 235 s each on 16 vCPUs (AMD EPYC).", "first guesses at the step's saddles with the learned potential PET-MAD and D3(BJ) (82 atoms): 182 s on 16 vCPUs (Intel Xeon).", "relaxations with a learned potential, and not DFT (82 atoms): 17 s on one shared H100.", "checks of the proposed structures with the learned potential PET-MAD and D3(BJ) (82 atoms): 13 s on 8 vCPUs (AMD EPYC).", "rev-vdW-DF2 single point of a molecule in the DFT code, with a search for lower electronic states, 3 runs (2 to 3 atoms): 9 to 47 s each on 8 vCPUs (AMD EPYC, Intel Xeon).", "RPBE single point of a molecule in the DFT code, with a search for lower electronic states, 3 runs (2 to 3 atoms): 6 to 26 s each on 8 vCPUs (AMD EPYC, Intel Xeon).", "HSE06-D3(BJ) single point of a molecule in the DFT code, with a search for lower electronic states, 3 runs (2 to 3 atoms): 12 to 43 s each on 8 vCPUs (AMD EPYC, Intel Xeon).", "ωB97M-V single point of a molecule in the DFT code, with a search for lower electronic states, 3 runs (2 to 3 atoms): 30 to 94 s each on 8 vCPUs (AMD EPYC, Intel Xeon).", "rev-vdW-DF2 single point, with a search for lower electronic states (80 atoms): 102 s on 16 vCPUs (Intel Xeon).", "RPBE single point, with a search for lower electronic states (80 atoms): 53 s on 16 vCPUs (AMD EPYC).", "HSE06-D3(BJ) single point, with a search for lower electronic states (80 atoms): 1,024 s on 16 vCPUs (AMD EPYC 9755).", "ωB97M-V single point, with a search for lower electronic states (80 atoms): 4,506 s on 16 vCPUs (AMD EPYC 9755).", "rev-vdW-DF2 single points on 4 structures in the DFT code, with a search for lower electronic states (85 atoms): 215 s on 16 vCPUs (AMD EPYC).", "RPBE single points on 4 structures in the DFT code, with a search for lower electronic states (85 atoms): 427 s on 16 vCPUs (Intel Xeon).", "HSE06-D3(BJ) single points on 4 structures in the DFT code, with a search for lower electronic states (85 atoms): 3,614 s on 16 vCPUs (Intel Xeon).", "ωB97M-V single points on 4 structures in the DFT code, with a search for lower electronic states (85 atoms): 11,160 s on 16 vCPUs (AMD EPYC).", "r²SCAN+rVV10 force constants by finite differences in the DFT code, 5 runs (80 to 85 atoms): 462 to 1,894 s each on 16 vCPUs (AMD EPYC, Intel Xeon).", "r²SCAN+rVV10 force constants by finite differences in the DFT code, 3 runs (2 to 3 atoms): 25 to 101 s each on 8 vCPUs (AMD EPYC, Intel Xeon)."]}